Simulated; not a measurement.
{"formula": "BaFe2F8", "space_group": "C2", "property": "Bader charges", "method": {"name": "r²SCAN+U (U = 2.5 eV on Fe), with Bader's analysis of the density", "program": "our DFT code", "known_error": "In our tests on over 100 crystals, our DFT code's and VASP's mean charges of an element differed by 0.01 e in the median, and by about 0.3 e at most, in perchlorates, where our DFT code's match a calculation with all the electrons."}, "notes": ["A Bader charge is not an oxidation state: in a salt it's usually smaller, and in an alloy it also counts how the atoms share the space.", "Our own script averages the atoms' charges, and gives any maximum of the density on a bond between two like atoms of a non-metal or metalloid to those atoms.", "The remaining notes are on the crystal's structure and ground state.", "In our tests on five chlorides and bromides, the gap in r²SCAN with a U was up to 1.5 eV too narrow. We have tested no fluoride, whose gap may be several eV too narrow.", "r²SCAN+U can choose the wrong magnetic order, or give one to a crystal that really has none."], "values": {"mean_charges_e": {"Ba": 1.78, "Fe": 2.15, "F": -0.76}, "mean_basin_volumes_Å3": {"Ba": 24.0, "Fe": 7.2, "F": 14.1}}, "structure": {"cell": {"a": 13.879, "b": 4.686, "c": 4.757, "beta": 98.74}, "sites": [["Ba", "2a", 0, 0, 0], ["Fe", "4c", 0.1948, 0.6517, 0.7176], ["F", "4c", 0.0909, 0.4765, 0.8725], ["F", "4c", 0.099, 0.8903, 0.5159], ["F", "4c", 0.2017, 0.3788, 0.4191], ["F", "4c", 0.2039, 0.933, 0.0372]], "relaxed_in": "r²SCAN+U (U = 2.5 eV on Fe)", "starting_structure": "a guess, made by putting other elements into another crystal's structure, and relaxing or resizing it with learned potentials"}, "ground_state": {"method": "r²SCAN+U", "program": "our DFT code", "energy_above_hull_meV_per_atom": 4, "magnetic_order": "antiferromagnetic"}, "run_times": {"this_property": ["Our DFT code, r²SCAN+U single point with Bader charges (11 atoms, 240 k-points, spin-polarised): 40 s on 16 vCPUs (AMD EPYC)."]}}